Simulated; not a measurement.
{"material": "amorphous SiO₂/largely crystalline HfO₂ with an oxide layer of 75% Ca and 25% Sn", "family": "dipole layers between amorphous silica and largely crystalline hafnia", "design": {"dopant": "Sn", "codopant": "Ca", "share": 75}, "added_cations_1e14_per_cm2": {"Ca": 5.44, "Sn": 1.81}, "method": "Learned potentials made this structure. NEP89 quenched the two films, and PET-MAD relaxed them, and then, with every mass set to 25 u, melted the middle of the stack at 5000 K, held it at 3200 K for 4.5 ps, cooled it to 1400 K in 9 ps and then to 100 K, and relaxed it. r²SCAN at 500 eV (PAW, Γ point, dipole correction) then relaxed it for up to 12 steps, towards 0.12 eV/Å. Atoms tagged 0 stayed where the potentials put them, and those tagged 2 moved as one body. The undoped stacks' and crystalline oxides' values were calculated beforehand in the DFT code, with the same PAW files. A threshold shift is the vacuum step of a blank, which is the same stack with a layer of HfO₂, less this stack's.", "check_against_measurements": "This method missed its check: for six elements, differences between mean shifts were 0.32 V off, where 0.25 was allowed and predicting no change gives 0.44. That supports a large change's direction, and not its size. The other quantities are unchecked. No measured shift was compared for Ca. No measured shift was compared for Sn.", "limits": "There is no silicon channel, gate metal or fixed charge, and the layer was put at the interface by hand. The potentials have no explicit long-range electrostatics. PET-MAD's energies favour large dipoles more than r²SCAN's do, so it probably exaggerates differences between layers. The slab's free faces can set its gap. The melt's height is fixed by an assumed volume for each oxide, which the added thickness mostly repeats.", "note": "This is one small glass. Its step scatters from glass to glass by 0.6 to 1.2 V, depending on the layer, so only the mean of many is a prediction. A state's shares are as the DFT code divides it among the atoms, and another division would give other shares.", "zero_of_the_shifts": "The blank only adds HfO₂ to HfO₂, which should shift nothing, yet its vacuum step lies 0.26 ± 0.05 V from that of the stack with no layer, for an unknown cause. So the zero of these shifts is unsure by about that much, and those from the blank were mostly more negative than the measured ones.", "threshold_shift_of_all_cells_V": {"mean": -0.666, "standard_error": 0.08, "cells": 123, "mean_from_the_stack_with_no_layer": -0.394}, "r2SCAN": {"vacuum_step_hafnia_less_silica_eV": -2.549, "slab_gap_eV": 2.783, "highest_filled_state_shares": {"Si": 0.04, "O": 0.94, "Hf": 0.0, "Sn": 0.0, "Ca": 0.01}, "lowest_empty_state_shares": {"Si": 0.0, "O": 0.47, "Hf": 0.53, "Sn": 0.0, "Ca": 0.0}, "threshold_shift_V": 0.683, "largest_force_left_eV_per_angstrom": 0.08, "dopants": {"Ca": {"effective_coordination_number": 4.56, "oxygen_bond_angstrom": 2.348, "share_of_its_oxygens_on_Si": 0.74, "share_of_its_oxygens_on_Hf": 0.42}, "Sn": {"effective_coordination_number": 4.8, "oxygen_bond_angstrom": 2.017, "share_of_its_oxygens_on_Si": 0.4, "share_of_its_oxygens_on_Hf": 0.4}}, "Si_O_Si_bridges": 39, "oxygens_on_one_Si": 18, "O_O_bonds": 0}, "structure_from_the_learned_potentials": {"cell_angstrom": [10.5, 10.5, 29.0], "elements": "Si O O O O Si O Si O O O O O O O O Si O O O O Si Si O Si Si Si Si O O O O O O O O O Si O O O Si Si O O O Si O Si Si Si Si O O Si O O O O O O O Si Si O O Si Si O Si O O O O O O O Hf O O O O O O Hf Hf Hf Hf Hf Hf Hf O O Hf Hf Hf Hf Hf Hf Hf Hf Hf Hf O O O O O Hf O O O Hf O O Hf O O O O O O O O O O O O O Hf O O Hf O O O O O Hf O O O O O O Sn Ca O O O O O Ca Ca O Ca Ca O Sn O O Ca", "tags": "000001100110010111111111100010001000000110111110011101001001010011111110221112121112121112222121111112212212211121221112221222122211222211122112111111111111111111", "positions_angstrom": [[9.438, 1.567, 7.435], [3.667, 6.087, 7.595], [10.252, 8.343, 5.815], [7.912, 2.169, 7.588], [0.241, 3.894, 8.716], [4.686, 6.756, 12.673], [8.57, 1.607, 13.876], [0.986, 3.529, 7.343], [6.335, 0.138, 7.35], [7.286, 5.071, 10.429], [5.614, 3.303, 11.771], [3.45, 8.221, 9.118], [4.907, 9.695, 5.458], [1.395, 2.085, 10.687], [9.073, 8.654, 8.314], [3.949, 1.635, 10.873], [2.227, 5.337, 11.672], [8.214, 2.532, 10.951], [1.473, 5.519, 10.241], [3.716, 2.04, 18.397], [7.694, 4.362, 12.876], [6.658, 6.569, 10.467], [8.754, 8.875, 14.294], [6.057, 7.035, 11.884], [10.462, 5.136, 9.736], [6.342, 1.71, 7.705], [2.511, 9.424, 8.528], [1.383, 8.343, 6.018], [9.534, 9.885, 15.341], [2.467, 2.821, 7.466], [5.47, 8.047, 7.398], [5.261, 2.635, 6.889], [8.234, 9.48, 12.926], [9.355, 0.16, 6.655], [1.267, 4.969, 6.669], [10.402, 2.577, 6.579], [9.43, 6.233, 9.055], [3.481, 10.419, 5.87], [10.253, 1.352, 8.829], [1.698, 10.209, 9.692], [5.45, 6.443, 9.42], [2.72, 5.62, 6.348], [6.419, 8.564, 16.157], [6.316, 0.731, 11.679], [5.95, 1.952, 9.284], [5.273, 5.407, 13.591], [2.658, 2.19, 11.67], [7.583, 8.795, 6.07], [6.082, 9.27, 6.534], [5.555, 1.901, 10.854], [6.099, 3.994, 13.153], [9.234, 7.748, 9.639], [2.229, 6.995, 5.584], [10.328, 8.062, 10.72], [9.071, 9.065, 6.726], [2.196, 9.582, 5.3], [2.69, 3.796, 12.071], [1.453, 8.596, 7.624], [3.56, 4.339, 5.682], [7.697, 7.739, 10.172], [3.37, 10.364, 7.51], [9.737, 4.661, 11.164], [4.518, 7.212, 8.407], [3.714, 2.834, 6.369], [2.282, 1.767, 15.781], [1.339, 5.932, 12.856], [2.337, 5.976, 16.615], [8.214, 4.082, 11.306], [7.593, 8.095, 15.119], [0.551, 0.826, 10.118], [2.518, 1.46, 13.096], [3.457, 1.497, 5.439], [0.312, 9.834, 21.674], [3.816, 2.06, 21.882], [10.276, 8.327, 17.802], [4.061, 7.967, 13.45], [8.797, 0.443, 19.309], [7.314, 0.588, 23.263], [6.11, 0.771, 19.605], [7.31, 9.834, 21.676], [9.729, 5.029, 17.712], [5.106, 4.216, 17.383], [2.183, 4.858, 17.865], [5.562, 6.994, 23.694], [7.67, 2.108, 19.232], [3.814, 0.586, 23.261], [0.375, 4.213, 19.35], [7.239, 9.512, 19.454], [5.665, 5.257, 15.861], [2.063, 8.425, 22.158], [9.063, 3.178, 22.178], [9.061, 4.552, 23.647], [2.064, 1.738, 23.698], [0.606, 8.602, 15.866], [5.563, 8.424, 22.158], [0.36, 9.694, 19.3], [1.794, 1.587, 17.614], [3.906, 0.615, 19.777], [6.248, 5.804, 20.18], [3.87, 4.045, 18.917], [3.61, 7.844, 19.04], [7.312, 5.844, 23.273], [3.812, 5.845, 23.272], [4.406, 5.979, 19.386], [9.062, 6.993, 23.693], [5.561, 9.799, 23.625], [5.597, 7.178, 16.402], [2.061, 4.552, 23.647], [5.564, 3.176, 22.179], [7.149, 8.955, 17.597], [2.831, 7.391, 17.321], [5.716, 8.082, 20.078], [0.312, 5.844, 23.271], [0.98, 6.509, 15.888], [3.811, 4.584, 21.693], [0.314, 0.588, 23.261], [1.034, 10.263, 17.39], [3.431, 5.339, 15.604], [0.184, 6.14, 19.683], [0.312, 4.586, 21.692], [5.562, 4.553, 23.647], [7.313, 4.586, 21.692], [1.933, 8.432, 19.977], [0.313, 2.063, 21.883], [9.066, 9.797, 23.626], [2.062, 6.994, 23.692], [5.732, 3.654, 20.012], [3.813, 7.308, 21.876], [0.312, 7.307, 21.875], [9.063, 8.423, 22.158], [9.057, 3.313, 20.045], [5.662, 3.172, 14.486], [2.065, 3.177, 22.178], [9.064, 1.736, 23.7], [7.312, 7.307, 21.875], [7.315, 2.062, 21.884], [2.12, 3.436, 20.036], [7.831, 2.366, 17.287], [9.321, 6.796, 18.554], [5.566, 1.737, 23.7], [2.064, 9.799, 23.627], [0.179, 2.691, 17.851], [8.973, 8.435, 20.01], [3.808, 9.833, 21.673], [5.692, 9.894, 15.578], [9.165, 3.65, 16.441], [3.792, 10.02, 14.232], [9.968, 7.776, 14.143], [3.63, 6.139, 11.597], [1.872, 0.598, 19.637], [1.679, 9.458, 14.499], [7.446, 6.1, 18.822], [6.94, 1.337, 15.347], [9.958, 5.48, 13.915], [10.12, 0.345, 11.358], [2.988, 3.402, 14.49], [1.098, 8.209, 12.45], [7.643, 4.832, 15.752], [8.282, 0.821, 12.1], [4.139, 9.665, 18.569], [10.438, 3.514, 14.971], [0.41, 1.179, 14.348]]}, "structure_after_r2SCAN": {"cell_angstrom": [10.5, 10.5, 29.0], "elements": "Si O O O O Si O Si O O O O O O O O Si O O O O Si Si O Si Si Si Si O O O O O O O O O Si O O O Si Si O O O Si O Si Si Si Si O O Si O O O O O O O Si Si O O Si Si O Si O O O O O O O Hf O O O O O O Hf Hf Hf Hf Hf Hf Hf O O Hf Hf Hf Hf Hf Hf Hf Hf Hf Hf O O O O O Hf O O O Hf O O Hf O O O O O O O O O O O O O Hf O O Hf O O O O O Hf O O O O O O Sn Ca O O O O O Ca Ca O Ca Ca O Sn O O Ca", "tags": "000001100110010111111111100010001000000110111110011101001001010011111110221112121112121112222121111112212212211121221112221222122211222211122112111111111111111111", "positions_angstrom": [[9.438, 1.567, 7.435], [3.667, 6.087, 7.595], [10.252, 8.343, 5.815], [7.912, 2.169, 7.588], [0.241, 3.894, 8.716], [4.664, 6.718, 12.635], [8.547, 1.553, 13.869], [0.986, 3.529, 7.343], [6.335, 0.138, 7.35], [7.277, 5.051, 10.358], [5.578, 3.289, 11.656], [3.45, 8.221, 9.118], [4.907, 9.695, 5.458], [1.404, 2.092, 10.603], [9.073, 8.654, 8.314], [3.94, 1.506, 10.869], [2.246, 5.242, 11.627], [8.218, 2.49, 10.89], [1.457, 5.518, 10.234], [3.594, 1.84, 18.232], [7.652, 4.312, 12.785], [6.66, 6.554, 10.448], [8.671, 8.726, 14.123], [6.054, 6.987, 11.875], [10.452, 5.13, 9.72], [6.342, 1.71, 7.705], [2.511, 9.424, 8.528], [1.383, 8.343, 6.018], [9.43, 9.684, 15.232], [2.467, 2.821, 7.466], [5.47, 8.047, 7.398], [5.261, 2.635, 6.889], [8.148, 9.461, 12.823], [9.355, 0.16, 6.655], [1.267, 4.969, 6.669], [10.402, 2.577, 6.579], [9.43, 6.233, 9.055], [3.481, 10.419, 5.87], [10.253, 1.352, 8.829], [1.691, 10.19, 9.7], [5.442, 6.442, 9.422], [2.72, 5.62, 6.348], [6.356, 8.326, 15.977], [6.305, 0.735, 11.707], [5.935, 1.91, 9.275], [5.221, 5.343, 13.507], [2.648, 2.119, 11.609], [7.583, 8.795, 6.07], [6.082, 9.27, 6.534], [5.524, 1.85, 10.826], [6.049, 3.945, 13.05], [9.235, 7.747, 9.633], [2.229, 6.995, 5.584], [10.329, 8.064, 10.715], [9.071, 9.065, 6.726], [2.196, 9.582, 5.3], [2.761, 3.723, 11.977], [1.453, 8.596, 7.624], [3.56, 4.339, 5.682], [7.705, 7.724, 10.184], [3.37, 10.364, 7.51], [9.71, 4.636, 11.139], [4.518, 7.212, 8.407], [3.714, 2.834, 6.369], [2.174, 1.585, 15.656], [1.344, 5.712, 12.862], [2.22, 5.848, 16.445], [8.183, 4.042, 11.223], [7.497, 7.896, 14.884], [0.551, 0.816, 10.106], [2.393, 1.395, 13.016], [3.457, 1.497, 5.439], [0.213, 9.602, 21.446], [3.718, 1.828, 21.655], [10.254, 8.055, 17.645], [4.019, 7.932, 13.4], [8.689, 0.241, 19.067], [7.216, 0.356, 23.035], [6.024, 0.57, 19.381], [7.212, 9.602, 21.448], [9.656, 4.852, 17.421], [4.976, 3.967, 17.225], [2.04, 4.781, 17.74], [5.464, 6.763, 23.466], [7.577, 1.901, 18.982], [3.716, 0.354, 23.034], [0.226, 4.056, 19.106], [7.142, 9.311, 19.232], [5.569, 5.008, 15.718], [1.964, 8.193, 21.931], [8.965, 2.946, 21.951], [8.963, 4.32, 23.42], [1.966, 1.506, 23.47], [0.519, 8.43, 15.713], [5.465, 8.193, 21.931], [0.26, 9.432, 19.097], [1.662, 1.388, 17.47], [3.818, 0.404, 19.57], [6.138, 5.583, 19.973], [3.734, 3.851, 18.742], [3.535, 7.638, 18.806], [7.214, 5.612, 23.045], [3.714, 5.613, 23.045], [4.305, 5.781, 19.179], [8.964, 6.762, 23.466], [5.463, 9.567, 23.398], [5.51, 6.96, 16.225], [1.962, 4.32, 23.42], [5.466, 2.944, 21.952], [7.167, 8.592, 17.413], [2.706, 7.29, 17.085], [5.64, 7.863, 19.859], [0.214, 5.612, 23.044], [0.867, 6.336, 15.687], [3.713, 4.352, 21.466], [0.215, 0.356, 23.034], [0.9, 10.069, 17.208], [3.316, 5.16, 15.48], [-0.259, 5.911, 19.541], [0.214, 4.354, 21.464], [5.464, 4.321, 23.419], [7.215, 4.354, 21.465], [1.855, 8.164, 19.759], [0.215, 1.831, 21.655], [8.967, 9.565, 23.399], [1.963, 6.762, 23.464], [5.594, 3.448, 19.819], [3.715, 7.076, 21.649], [0.214, 7.076, 21.647], [8.965, 8.191, 21.931], [8.954, 3.084, 19.822], [5.688, 3.107, 14.383], [1.966, 2.945, 21.951], [8.966, 1.505, 23.473], [7.214, 7.075, 21.648], [7.217, 1.83, 21.656], [1.959, 3.211, 19.802], [7.748, 2.182, 17.049], [9.084, 6.58, 18.226], [5.468, 1.505, 23.473], [1.966, 9.567, 23.399], [0.05, 2.52, 17.609], [8.843, 8.241, 19.788], [3.71, 9.601, 21.446], [5.645, 9.703, 15.506], [9.09, 3.441, 16.156], [3.693, 9.984, 14.21], [9.903, 7.657, 13.931], [3.585, 6.143, 11.555], [1.79, 0.335, 19.446], [1.602, 9.328, 14.376], [7.258, 5.772, 18.55], [6.791, 1.187, 15.162], [9.805, 5.389, 13.706], [10.137, 0.374, 11.383], [2.297, 3.446, 14.375], [1.214, 8.027, 12.374], [7.594, 4.699, 15.602], [8.273, 0.815, 12.057], [4.078, 9.456, 18.366], [10.465, 3.424, 14.754], [0.346, 0.919, 14.172]]}, "run_times": ["melt and quench of 2 cells with the learned potential PET-MAD, 64 runs (162 atoms): 1,901 to 6,134 s each on 4 vCPUs (AMD EPYC, Intel Xeon).", "r²SCAN relaxation, 128 runs (162 atoms): 123 to 1,045 s each on 16 vCPUs (AMD EPYC, Intel Xeon).", "HSE06 single point, 4 runs (162 atoms): 644 to 1,051 s each on 16 vCPUs (Intel Xeon)."]}